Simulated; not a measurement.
{"formula": "SnP4", "space_group": "P2_1/c", "property": "plasma frequency and Fermi velocity", "method": {"name": "r²SCAN", "program": "The DFT code and BoltzTraP2 26.3.1", "known_error": "In our tests on 28 metals, its plasma frequencies missed the measured ones by 13% in the median and were mostly too high, most of all in the magnets Fe and FeSn, at 1.7 and 2.6 times the measured."}, "notes": ["BoltzTraP2 interpolated the bands from 709 irreducible k-points. The sums over the Fermi surface are at 300 K, without spin–orbit coupling. The plasma frequency is Drude's, unscreened. All electrons are taken to have one mean free path λ, which isn't calculated. Correlations that make electrons heavier are left out."], "caution": "Some of these results are doubtful; see the notes after them.", "values": {"plasma_frequency_eV": 1.38, "rms_fermi_velocity_1e5_m_per_s": 2.9, "resistivity_times_mean_free_path_1e-16_ohm_m2": 87.4, "lowest_plasma_frequency_eV": 1.01, "highest_plasma_frequency_eV": 1.67, "resistivity_times_mean_free_path_along_best_axis_1e-16_ohm_m2": 68.6, "resistivity_times_mean_free_path_along_worst_axis_1e-16_ohm_m2": 122}, "structure": {"cell": {"a": 5.835, "b": 4.794, "c": 8.042, "beta": 96.37}, "sites": [["Sn", "2a", 0, 0, 0], ["P", "4e", 0.2812, 0.2132, 0.7564], ["P", "4e", 0.4082, 0.6121, 0.0995]], "relaxed_in": "r²SCAN", "starting_structure": "a calculated one from the Alexandria database"}, "ground_state": {"method": "r²SCAN", "program": "dft", "energy_above_hull_meV_per_atom": 105, "magnetic_order": "none"}, "notes_on_the_results": {"notes": ["The plasma frequency is 1.67 eV at 6° from the normal to the bc plane, 1.37 at 6° from c and 1.01 along b, with a root mean square of 1.38. On their own k-mesh, these sums have 0.19 states per eV and atom at the Fermi level.", "The resistivity times λ is 68.6 × 10⁻¹⁶ Ω m² at 8° from a, 86.6 at 8° from the normal to the ab plane and 122 along b, with a harmonic mean of 87.4.", "In this method it has few carriers, whose number rests on a slight overlap of the bands, so these figures are only rough."]}, "run_times": {"this_property": ["r²SCAN single point with band energies, 5 runs (10 atoms, 192 k-points): from 8 s (bands at 99 k-points) to 14 s (bands at 709 k-points) on 16 vCPUs (AMD EPYC), summing to 54 s.", "BoltzTraP2, band interpolation and Boltzmann transport, 3 runs (10 atoms, 5 bands): from 3 s (99 irreducible k-points) to 5 s (709 irreducible k-points) on 4 vCPUs (AMD EPYC), summing to 12 s.", "Together these used 15 vCPU-minutes."]}}